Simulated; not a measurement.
{"formula": "BiIn3Te6", "space_group": "P2_1/m", "property": "point defect", "of": {"defect": "interstitial Te"}, "method": {"name": "HSE06 supercell at one k-point, with the atoms held where r²SCAN+rVV10 left them after a search in PBEsol, and corrected for its size", "program": "VASP 6.6.1, with our DFT code for the band gap and the permittivities, and pydefect 0.10.1 for the correction", "known_error": "This sort of defect wasn't checked systematically, but donors' levels deeper than 0.1 eV were 0.3 eV from measured ones on average, and anion vacancies' 0.5 eV; those tests had no host whose gap r²SCAN closes."}, "notes": ["Charges from 0 to −2 were calculated, in a supercell of 60 atoms whose images lie 12.5 Å apart. There, at one mean-value k-point, away from Γ, VASP relaxed nine defect structures with PBEsol, and then, with r²SCAN+rVV10, the best at each charge that the defect held. A relaxation stops, often at its first step in the second functional, once it is predicted to gain under 4 meV more in the first or 8 meV in the second, and that gain is counted. One that runs out of steps may have up to 50 meV left. The size correction (after Kumagai and Oba) uses a static permittivity of 19 to 107 by axis, from our DFT code's perturbation theory with r²SCAN. That functional gives this crystal a direct gap of only 0.51 eV, so the permittivity is a rough one, from a coarse k-mesh that avoids the points of high symmetry.", "Only its likeliest places were calculated, so a lower one may have been missed. Only the nearest neighbours are listed, so longer bonds may be left out.", "The remaining notes are on the crystal's structure and ground state.", "Without spin–orbit coupling, the gap in r²SCAN+rVV10 of a compound of Pb, Bi or Po can be far wider than the real one, as it is in PbTe and Bi₂Te₃."], "caution": "Some of these results are doubtful; see the notes after them.", "values": {"host_band_gap_eV": 0.24, "stable_charges": [0], "further_charges_may_be_stable": true, "transition_levels": []}, "structure": {"cell": {"a": 12.458, "b": 4.265, "c": 13.889, "beta": 116.92}, "sites": [["Bi", "2e", 0.2268, 0.25, 0.2398], ["In", "2e", 0.2086, 0.25, 0.9373], ["In", "2e", 0.4576, 0.25, 0.6641], ["In", "2e", 0.8454, 0.25, 0.3108], ["Te", "2e", 0.0066, 0.25, 0.7225], ["Te", "2e", 0.2067, 0.25, 0.5665], ["Te", "2e", 0.4352, 0.25, 0.1875], ["Te", "2e", 0.6366, 0.25, 0.5903], ["Te", "2e", 0.6503, 0.25, 0.1016], ["Te", "2e", 0.8723, 0.25, 0.961]], "relaxed_in": "r²SCAN+rVV10", "starting_structure": "a calculated one from the Alexandria database"}, "ground_state": {"method": "r²SCAN+rVV10", "program": "our DFT code", "energy_above_hull_meV_per_atom": 69, "magnetic_order": "none"}, "notes_on_the_results": {"notes": ["VASP then ran HSE06 on two of the defect's structures and on the perfect cell, with the atoms held. Those are the states that were stable in r²SCAN or might become so, and the hybrid hasn't tested any other charge. The valence-band top is the perfect cell's highest level, moved by r²SCAN's step from its k-point to the true top, and the gap of 0.2 eV is HSE06's by our DFT code. Spin–orbit coupling is left out, and may narrow that gap by up to about 1 eV.", "The defect is neutral at every Fermi level, with no level found in the gap. No positive state was found to be stable in the gap. No negative state was found to be stable in the gap (though the crossing (0/−2) lies only 0.34 eV inside the conduction band).", "Counting from the valence-band top, the study from r²SCAN+rVV10's energies, in the same gap, has no level in the gap.", "At a charge of 0, it has 2 In at 2.83 Å and 2 Te at 2.92 to 2.98 Å, and 2 Te atoms have moved 0.9 to 1.1 Å away from it.", "At a charge of 0 and −2 at least one starting structure didn't settle, or rearranged the whole cell, and is left out. No run was made at a positive charge, since the search stops where PBEsol shows no level of the defect's own for more holes, so such a state isn't ruled out.", "The remaining notes are on the crystal's structure and ground state.", "Spin–orbit coupling takes the ground state's density of states at the Fermi level from 0.00 to 0.02 per eV per atom."]}, "run_times": {"this_property": ["Our DFT code, r²SCAN single point (20 atoms, 18 k-points): 22 s on 4 vCPUs (AMD EPYC).", "Our DFT code, r²SCAN single point (20 atoms, 70 k-points): 16 s on 16 vCPUs (AMD EPYC).", "Our DFT code, r²SCAN single point with band energies, 4 runs (20 atoms, 40 k-points): from 16 s (bands at 15 k-points) to 37 s (bands at 83 k-points) on 16 vCPUs (AMD EPYC), summing to 91 s.", "Our DFT code, HSE06 single point with band energies, 5 runs (20 atoms, 18 k-points): from 5.8 min (bands at 10 k-points) to 11 min (bands at 6 k-points) on 32 vCPUs, summing to 41 min.", "Our DFT code, r²SCAN single point with band energies (20 atoms, 48 k-points, bands at 4 k-points): 16 s on 16 vCPUs (AMD EPYC).", "Our DFT code, r²SCAN DFPT permittivity and Born charges with their ground state (20 atoms, 15 k-points): 6.9 min on 16 vCPUs (AMD EPYC).", "Our DFT code, r²SCAN DFPT Γ-point phonons with their ground state (20 atoms, 15 k-points): 40 min on 16 vCPUs (AMD EPYC).", "pydefect, finite-size charge corrections, 6 runs: 2 to 4 s each on 4 vCPUs, summing to 17 s.", "Its runs, timed or not, include those on the perfect crystal, and the semilocal search for the defect's structures."]}}